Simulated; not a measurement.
{"formula": "YZn3N3", "space_group": "P6_3/mmc", "property": "large polarons", "method": {"name": "r²SCAN, by Fröhlich's model and Feynman's solution of it, from the band masses, the Born charges and the vibrations at Γ", "program": "dft", "known_error": "In our tests on six simple semiconductors and halides, the electrons' coupling lay within 20% of the value that follows from measurements in five (listed by Devreese, arXiv:cond-mat/0004497) and was half of it in CuCl (whose measured phonon we took from memory), and holes, edges of d or f bands and compounds of Pb, Bi or Po weren't tested."}, "notes": ["Masses are in electron masses, at the polar phonons' energy from each band edge, and α is the Fröhlich coupling. The model leaves out short-range forces, which can trap a carrier whatever its α."], "caution": "Some of these results are doubtful; see the notes after them.", "structure": {"cell": {"a": 3.4, "c": 17.219}, "sites": [["Y", "2a", 0, 0, 0], ["Zn", "2c", "1/3", "2/3", 0.25], ["Zn", "4f", "1/3", "2/3", 0.6329], ["N", "2d", "1/3", "2/3", 0.75], ["N", "4f", "1/3", "2/3", 0.0803]], "relaxed_in": "r²SCAN", "starting_structure": "a guess, made by putting other elements into a structure that a learned potential had relaxed, and scaling its cell"}, "values": {"electron_frohlich_coupling": 0.515, "electron_polaron_binding_meV": 34, "electron_polaron_mass_m_e": 0.19, "hole_frohlich_coupling": 1.12, "hole_polaron_binding_meV": 75, "hole_polaron_mass_m_e": 1.1, "mean_longitudinal_polar_phonon_meV": 66}, "ground_state": {"method": "r²SCAN", "program": "dft", "energy_above_hull_meV_per_atom": 0, "magnetic_order": "none"}, "notes_on_the_results": {"notes": ["ε∞ is 7.42 and ε₀ is 21.1, and 1/ε∞ − 1/ε₀, as a mean over directions, is 0.0874. The longitudinal polar modes that screen most lie between 57 and 77 meV.", "Electrons, at Γ: the conductivity mass is 0.17, and α uses ⟨√m⟩² = 0.16. Summed over the polar modes, α is 0.51, and with a mean phonon of 66 meV the length √(ħ/2mω) is 18.7 Å. The polaron is bound by 34.2 meV, and its mass is 0.19.", "Holes, at Γ: the conductivity mass is 0.89, and α uses ⟨√m⟩² = 0.77, over 2 bands. Summed over the polar modes, α is 1.12, and with a mean phonon of 65 meV the length √(ħ/2mω) is 8.7 Å. The polaron is bound by 74.7 meV, and its mass is 1.1. With the band's anisotropy, the coupling adds to the polaron's mass, to first order, as α = 1.39 would in a round band. By direction and band, the masses run from about 0.16 to 3.4 or more, so one mass stands for them only roughly.", "Each band within 0.12 eV of an edge is calculated out to 0.4 Å⁻¹ from it, and interpolated smoothly between the calculated directions. The conductivity mass is from the carriers' mean squared speed in those bands, by Boltzmann's weights. Their kT is set to two fifths of the phonons' energy, so that a parabolic band's current would be carried at that energy.", "For the coupling and the range of masses, a band is taken as a parabola in each direction, which understates α and the polaron's mass where it flattens further out. Where it doesn't reach the phonons' energy, the parabola is fitted where it comes nearest to that, and is rough. In the coupling, a split-off band counts by its Boltzmann factor at 300 K, or is left out if it's over 0.04 eV away and flat in some direction. A polaron's mass is the conductivity mass times the factor that Feynman's whole solution gives for the ellipsoid that best fits its band.", "With so narrow a calculated gap, ε∞ and a light band's mass can be far off, and the polarons' values with them.", "The remaining notes are on the crystal's structure and ground state.", "At its size, the gap in r²SCAN is typically 20 to 40% too narrow, by our tests, and can be under half the real one."]}, "run_times": {"this_property": ["r²SCAN DFPT Γ-point phonons, permittivity and Born charges with their ground state (14 atoms, 162 k-points, 1,024-point k-mesh for the field's response in a reduced basis): 7.6 min on 16 vCPUs (AMD EPYC).", "r²SCAN single point with band energies (14 atoms, 162 k-points, bands at 42 k-points): 16 s on 4 vCPUs (Intel Xeon).", "Together these used 2.0 vCPU-hours."]}}